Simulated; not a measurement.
{"step": "Si2Cl6* → SiCl2SiCl3* + Cl*", "covered_by": "CH2CHCH2*, 4 in the cell, or 2.5 a nm²", "face": "IrSi(011)", "about": "Part of a network of reactions for the thermal atomic layer deposition of IrSi on itself. The slab was cut from the crystal at rev-vdW-DF2's lattice (a = 5.556, b = 3.295, c = 6.265 Å), and is 7.4 Å thick, with its lowest 50% of atoms held and Si outermost. In rev-vdW-DF2 it had the lowest surface energy, by only 1 to 3%, of 38 endings of 9 low-index faces that aren't polar, each in its smallest cell, at chemical potentials midway between those of the film's equilibria with its two neighbouring solids. In rev-vdW-DF2's tests of this slab with Cl, CO and an adatom, a finer k-mesh than the energies' moved an energy of adsorption by up to 0.03 eV (1.6%), and more held layers by 0.07 eV (4.1%), where the percentages are of those energies' mean size.", "method": "Plane-wave PAW DFT in our DFT code. rev-vdW-DF2 made the structures and vibrations, from starts that learned potentials proposed, and r²SCAN+rVV10, optB88-vdW and RPBE are single points on those structures. optB88-vdW is close kin to rev-vdW-DF2, so their agreement shows little. RPBE has no dispersion, so it binds large fragments too weakly, to the slab and to each other. A star marks what is adsorbed. Energies are electronic, with no zero-point energy unless they say so. PET-MAD ran with D3 dispersion. The slab is Ir48Si48, with its lowest 48 atoms held, in a cell of 1.57 nm² by 27.5 Å, with a dipole correction. Its k-mesh is 2×2 shifted for structures and 2×2 shifted for energies, which are extrapolated from a Gaussian smearing of 0.2 eV. Each energy had a search for lower electronic states. rev-vdW-DF2's also tested for a magnet, and the other methods have spin only where it found one. In a bond or a structure the slab's atoms are marked (s) and the layer's (l), and z is from the slab's highest atom under the layer alone. Atoms count as bonded within 1.22 times the sum of their covalent radii plus 0.1 Å, and hollows of different stacking aren't told apart. Wavenumbers are with the slab held still, so by the reduced mass the stretch of a bond to one of its atoms is too low, by up to about half where that atom is much the lighter. The layer is held still too, so the stretch of a heavy atom's bond to one of its light atoms can be several times too low. The layer's copies are spectators, and whatever the equation names is added to them. Every structure has that same count, which stay whole on the slab but are arranged anew, and its energy is taken against the layer alone, as its own search arranged it, which needn't be the lowest way. What is added can squeeze the spectators into the rest of a small cell, which can cost more than on a wide face at this coverage. Only a metal atom that is added, bare or in a complex, may bond to spectators, and not if one of its ligands is their like. Any other bond to one counts as another species, and so as another step. Whether such a layer would form, or last at a process's temperature, isn't tested here. Each reactant and product is at its lowest found, in a cell of its own with the whole layer. But Si2Cl6* was sought by landing the free molecule, so a lower form may lie behind a barrier. A path may pass through such a form, and the values still count from the given one.", "the_layer_alone_in_rev-vdW-DF2": {"copies_by_their_bonds": {"C to 1 Ir; C to 1 Si (×2)": 4}}, "search": "The learned potential PET-MAD began 18 scans and 40 guesses with the bonds half made, tried tops in 96 further arrangements of the spectators, and refined the lowest. DFT tried 2 of its lowest paths, and a lower one may exist. Moves between sites, of the spectators too, are taken to be faster than the step.", "known_errors": ["Against 15 barriers of small molecules on Ru, Rh, Ir and NiAl, derived from measurements (three are those of functionals that match molecular beams, one of them RPBE), the mean absolute error was 0.41 eV (46% of the mean size) in rev-vdW-DF2, 0.50 (55%) in r²SCAN+rVV10, 0.35 (39%) in optB88-vdW and 0.16 (18%) in RPBE. On average rev-vdW-DF2 put the 7 from the gas 0.56 eV (77%) too low, the 5 splittings on the surface 0.29 eV (31%) too low and the 3 recombinations 0.28 eV (22%) too high. In rev-vdW-DF2, 29 differences between them of over 0.2 eV (0.87 on average) were 58% off, and 86% had the right sign. So rev-vdW-DF2 missed our pass mark (0.2 eV and 25%, with differences under 50% off and 85% right in sign). RPBE met it. Trends between faces are barely tested. No measured case had a halogen, a precursor or a large ligand, or was on Mo or a silicide.", "That check is of clean faces. Among spectators only two values were checked, water's binding among O on Ru and CO's barrier to burning among O on Rh (with 0.44 of a layer, against the measured 0.5), and the mean absolute error was 0.18 eV (20% of the mean size) in rev-vdW-DF2, 0.33 (37%) in r²SCAN+rVV10, 0.18 (21%) in optB88-vdW and 0.27 (30%) in RPBE. These are too few for a pass.", "A lower arrangement may exist. A fragment that is no step's reactant has seldom had such a start.", "Of 161 random states and tops on covered faces, a search twice as long from another seed found one lower by over 0.1 eV for 29 (18%), by 1.12 eV at most, and only a higher one for 25. It found one for 1 of the 2 that had none.", "In 14 random cases with no spin in the narrower cells, VASP's r²SCAN+rVV10 gave the saddles' heights over their two ends within 0.008 eV of this program's on average (1.0% of their mean size), and 0.04 eV at worst."], "outcome": "The top is a saddle that was converged on DFT's forces, with a negative curvature along its mode. DFT relaxations from its two sides gave the structures before and after it. Those could stop at 0.05 eV/Å, so either may be a shelf and no true minimum.", "top_above_the_reactants_eV": {"covered": {"rev-vdW-DF2": 1.15, "r²SCAN+rVV10": 1.23, "optB88-vdW": 1.27, "RPBE": 1.83, "range": "0.68 eV, 50% of their mean size (0.12 eV without RPBE)"}, "clean": {"rev-vdW-DF2": 0.68, "r²SCAN+rVV10": 0.74, "optB88-vdW": 0.72, "RPBE": 1.11}}, "top_above_the_free_molecule_eV": {"covered": {"rev-vdW-DF2": 0.63, "r²SCAN+rVV10": 0.67, "optB88-vdW": 0.55, "RPBE": 2.22, "range": "1.67 eV, 164% of their mean size (0.12 eV without RPBE)", "signs": "agree"}, "clean": {"rev-vdW-DF2": 0.12, "r²SCAN+rVV10": 0.08, "optB88-vdW": 0.0, "RPBE": 1.51}}, "rise_of_the_top_from_the_clean_face_eV": {"rev-vdW-DF2": 0.51, "r²SCAN+rVV10": 0.58, "optB88-vdW": 0.56, "RPBE": 0.71, "range": "0.20 eV, 34% of their mean size (0.07 eV without RPBE)", "signs": "agree"}, "rates": {"about": "By transition-state theory, at kT/h over the highest in free energy of the top and the two sides, with no tunnelling, diffusion or count of equivalent paths. Where two fragments meet, a constant is per site, and is to be multiplied by both coverages. The adsorbate's atoms vibrate harmonically on a rigid slab, with imaginary modes and those under 50 cm⁻¹ raised to that, which understates the entropy of what is loosely bound. They leave out the layer's own vibrations and the entropy of its arrangements. The products apart have no energy here, so no rise to them is counted.", "°C": [200, 300, 400], "forward": {"rev-vdW-DF2_zero_point_change_to_the_top_eV": -0.03, "rev-vdW-DF2_prefactor_over_the_top_at_300_°C_per_s": "1.4e+12", "log10_rate_constant_per_s": {"rev-vdW-DF2": [0.2, 2.3, 3.8], "r²SCAN+rVV10": [-0.8, 1.5, 3.1], "optB88-vdW": [-1.2, 1.2, 2.8], "RPBE": [-7.1, -3.7, -1.3], "range": [7.3, 6.0, 5.1], "range_without_RPBE": [1.4, 1.1, 1.0]}}, "from_the_gas": {"about": "Of an ideal gas that is trapped at every collision, and then either leaves or takes this step, on 15 sites a nm². It assumes a free way to where the path begins, which may be a ready hole in the layer, so the real chance may be orders of magnitude lower.", "collisions_per_site_and_s_at_10_Pa": [4900.0, 4500.0, 4100.0], "log10_chance_per_collision_if_the_way_in_is_free": {"rev-vdW-DF2": [-12.0, -10.6, -9.6], "r²SCAN+rVV10": [-12.4, -10.9, -9.9], "optB88-vdW": [-11.2, -10.0, -9.1], "RPBE": [-28.9, -24.6, -21.5], "range": [17.7, 14.6, 12.4], "range_without_RPBE": [1.2, 0.9, 0.8]}}}, "in_rev-vdW-DF2": {"apart": {"Si2Cl6*": "it lies clear of the slab", "Cl*": "Cl to 1 Si"}, "along_the_path": {"before": {"eV_against_the_top_on_the_structures_mesh": -0.51, "parting_Si2–Cl3_Å": 2.05, "bonded": "it lies clear of the slab"}, "top": {"eV_against_the_top_on_the_structures_mesh": 0.0, "parting_Si2–Cl3_Å": 2.13, "bonded": "no bond to the slab"}, "after": {"eV_against_the_top_on_the_structures_mesh": -0.95, "parting_Si2–Cl3_Å": 3.59, "bonded": "Si to 1 Si; Cl to 2 Ir"}}, "at_the_top": {"bonds_to_the_slab_Å": "none, and the nearest contact is 2.95 Å", "own_bonds_Å": {"Cl1–Si2": 2.09, "Si2–Cl3": 2.13, "Si2–Cl4": 2.1, "Si2–Si5": 2.35, "Si5–Cl6": 2.06, "Si5–Cl7": 2.07, "Si5–Cl8": 2.06}, "bader_charge_e": -0.3, "bader_charges_e": {"Cl1": -0.72, "Si2": 2.02, "Cl3": -0.71, "Cl4": -0.71, "Si5": 2.01, "Cl6": -0.73, "Cl7": -0.73, "Cl8": -0.73}, "work_function_eV": {"the_layer_alone": 4.29, "with_it": 5.03}, "wavenumbers_cm-1": "98i 12 16 23 40 57 71 88 98 115 118 124 142 147 150 195 196 293 355 489 515 548 553 558", "to_the_nearest_spectators_Å": ["Cl3–H(l) 2.68", "Cl1–H(l) 2.69", "Cl3–H(l) 2.76"], "structure_Å": "Cl1 0.00 0.00 2.95; Si2 -0.70 -1.97 2.93; Cl3 -2.74 -2.17 2.37; Cl4 0.74 -3.48 2.73; Si5 -1.10 -2.24 5.23; Cl6 0.63 -2.06 6.33; Cl7 -1.89 -4.12 5.58; Cl8 -2.44 -0.84 5.91; H(l) -5.23 -3.12 2.05; H(l) -2.23 0.64 1.58; H(l) -2.09 -4.85 2.40"}}, "notes": ["In RPBE the reactant lies above the free molecule at this structure, so barriers and rates from that state mean little there."], "run_times": ["a search for a fragment's layers with the learned potential PET-MAD (208 atoms): 10,047 s on 16 vCPUs (AMD EPYC).", "anneals by molecular dynamics, and relaxations with a learned potential, and not DFT (128 atoms): 137 s on one shared H100.", "relaxations with a learned potential, and not DFT (128 atoms): 2 s on one shared H100.", "rev-vdW-DF2 relaxation of a slab in our DFT code, 4 runs (128 atoms): 119 to 173 s each on 16 vCPUs (AMD EPYC).", "rev-vdW-DF2 single point on a slab in our DFT code, with a search for lower electronic states, 4 runs (128 to 136 atoms): 56 to 772 s each on 16 vCPUs (AMD EPYC, Intel Xeon).", "a search for a fragment's poses with the learned potential PET-MAD (104 atoms): 406 s on 16 vCPUs (AMD EPYC).", "a search for a step's saddles with the learned potential PET-MAD, 2 runs (104 to 136 atoms): 1,311 to 2,733 s each on 16 vCPUs (AMD EPYC).", "a search for a fragment's poses among spectators with the learned potential PET-MAD (136 atoms): 375 s on 16 vCPUs (AMD EPYC).", "rev-vdW-DF2 search for a saddle and its ends in our DFT code, with the learned potential PET-MAD choosing the steps (136 atoms): 1,437 s on 16 vCPUs (Intel Xeon).", "r²SCAN+rVV10 single point on a slab in our DFT code, with a search for lower electronic states, 2 runs (128 to 136 atoms): 270 to 327 s each on 16 vCPUs (Intel Xeon).", "optB88-vdW single point on a slab in our DFT code, with a search for lower electronic states, 2 runs (128 to 136 atoms): 45 to 152 s each on 16 vCPUs (AMD EPYC, Intel Xeon).", "RPBE single point on a slab in our DFT code, with a search for lower electronic states, 2 runs (128 to 136 atoms): 44 to 67 s each on 16 vCPUs (Intel Xeon).", "rev-vdW-DF2 force constants of an adsorbate by finite differences in our DFT code, 2 runs (136 atoms): 569 to 1,188 s each on 16 vCPUs (AMD EPYC, Intel Xeon)."]}